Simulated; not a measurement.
{"formula": "Li4MnVW2O12", "space_group": "P1", "property": "magnetic ground state among collinear orders", "method": {"name": "r²SCAN+U (U = 1.7 eV on Mn, 1 eV on V and 3 eV on W)", "program": "dft", "known_error": "On oxides and halides with a U in our tests, it told rightly whether a magnet has a net moment or is an antiferromagnet in 158 of 184, missed measured ordered moments by 0.3 μB on average, and gave an order to 10 of 11 that really have none. Its competing phases and elements may have used any of our builds. Put on one zero, their energies agreed within 0.13 meV per atom in nine of ten, but about one magnetic run in fifty ended in another state."}, "notes": ["The moments are spins alone, and a site's is that within a sphere whose radius is about 0.4 of its atom's shortest bond.", "A label such as O6 counts that element's sites, in the structure's order.", "The values with spin–orbit coupling rest on a further run, with no atom moved and the spins started along c. All the others leave it out.", "In our tests on oxides, the gap in r²SCAN with a U missed measured ones by 0.5 eV on average, and was about as often too wide as too narrow."], "caution": "Some of these results are doubtful; see the notes after them.", "values": {"magnetic_order": "antiferromagnetic", "kind_of_order_is_decided_in_this_method": true, "net_moment_μB_per_formula_unit": 0.0, "site_moments_μB": {"Mn": [3.31, -3.31], "O6": [0.03, -0.03]}, "with_spin_orbit": {"sizes_of_spin_moments_μB": {"Mn": 3.31}}, "without_it_on_the_same_k_points": {"sizes_of_spin_moments_μB": {"Mn": 3.31}}, "list_of_orders": [{"order": "the ground state's order (spins opposed in none of the Mn–Mn pairs at 4.98 Å, none at 5.31 Å and all at 7.57 Å)", "energy_meV_per_magnetic_atom": -1.0}, {"order": "spins opposed in all of the Mn–Mn pairs at 4.98 Å, all at 5.31 Å and all at 7.57 Å", "energy_meV_per_magnetic_atom": -0.1}, {"order": "parallel spins", "energy_meV_per_magnetic_atom": 0}, {"order": "spins opposed in all of the Mn–Mn pairs at 4.98 Å, all at 5.31 Å and none at 7.57 Å", "energy_meV_per_magnetic_atom": 1.1}]}, "structure": {"cell": {"a": 4.98, "b": 5.307, "c": 7.566, "alpha": 95.08, "beta": 90.93, "gamma": 90.15}, "sites": [["Li", "1a", 0, 0, 0], ["Li", "1a", 0.0002, 0.9839, 0.5187], ["Li", "1a", 0.4981, 0.466, 0.5213], ["Li", "1a", 0.5179, 0.4566, 0.0049], ["Mn", "1a", 0.503, 0.0556, 0.7203], ["V", "1a", 0.9987, 0.5269, 0.252], ["W", "1a", 0.0193, 0.56, 0.7456], ["W", "1a", 0.492, 0.0228, 0.2204], ["O", "1a", 0.137, 0.58, 0.9694], ["O", "1a", 0.1793, 0.8755, 0.2773], ["O", "1a", 0.1979, 0.2653, 0.6532], ["O", "1a", 0.3033, 0.3914, 0.2847], ["O", "1a", 0.3038, 0.755, 0.6513], ["O", "1a", 0.3817, 0.0993, 0.9935], ["O", "1a", 0.634, 0.0926, 0.444], ["O", "1a", 0.7004, 0.3777, 0.7697], ["O", "1a", 0.6955, 0.7534, 0.1481], ["O", "1a", 0.8171, 0.2721, 0.1537], ["O", "1a", 0.8228, 0.8709, 0.7657], ["O", "1a", 0.8752, 0.5679, 0.4583]], "relaxed_in": "r²SCAN+U (U = 1.7 eV on Mn, 1 eV on V and 3 eV on W)", "starting_structure": "a calculated one from the Materials Project"}, "ground_state": {"method": "r²SCAN+U", "program": "dft", "energy_above_hull_meV_per_atom": 41}, "notes_on_the_results": {"notes": ["By their coarse meshes of k-points, the list's energies can be several meV off.", "Spins are parallel out to 7.29 Å, and opposed in all of the Mn–Mn pairs at 7.57 Å and in all at 8.85 Å. The spins form alternating (001) layers, 7.5 Å apart.", "This is the lowest state found from eight collinear starts. The list's distances and energies, per Mn, are from rougher runs with fewer k-points, on the structure relaxed from parallel spins. With the full k-points, and relaxed only where that promised a gain, this state lies 1.0 meV per Mn below parallel spins. Relaxing this order promised next to no gain, so its structure is the one to which the parallel start relaxed. The list leaves out further states, from +2.1 up.", "The electrons with a U may settle in several states, and this is the lowest that a search found in this cell."]}}